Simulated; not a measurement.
{"what": "Modifying a surface, as before an etch: added I, on bare Pd(111)", "coverage": "4 I atoms in the cell, which is 5.1 per nm², or 1/3 for each (1×1) cell of the unreconstructed face", "series": "The coverage changes, through 1, 3, 4, 6 and 9 in the cell.", "method": "Plane-wave PAW DFT in our DFT code, with a smooth cutoff centred on 570 eV, a shifted 4×4 mesh, a dipole correction, and Gaussian smearing of 0.2 eV, extrapolated to zero. Slabs and gases were relaxed in r²SCAN+rVV10. RPBE and rev-vdW-DF2 are single points on the r²SCAN+rVV10 structures and lattice, and of those only rev-vdW-DF2 has dispersion. The cell keeps the untreated lattice, so a modified layer can be strained. Energies have no zero-point, thermal or spin–orbit terms, and none is a barrier. Each slab's energy had a search for lower electronic states, spin-polarised ones included. Each gas is the lowest of a few shapes, in each functional's own lowest spin, which needn't be the measured ground state.", "starting_surface": "Pd₆₀, over 78.6 Å². The slab was cut from the bulk crystal, with 5 atomic layers. The lowest 2 are held at the bulk's places.", "search": "Basin hopping with short anneals, on the learned potentials PET-MAD-XS and PET-MAD-S (1.6), which have no spin, tried 11,142 structures, with the added atoms on the surface, in its bonds and beneath it. The lowest structures with other added elements were also tried here, first on a learned potential. The surface's own atoms could move, but none was added or lost. A structure didn't count if a molecule had come off, if two like added atoms had bonded, if one lay among the held atoms, or if it stood over 6 Å above the starting top. DFT calculated 7 of them and relaxed 2, with PET-MAD-S choosing the optimiser's steps. The lowest in this cell needn't be the real surface's form, nor one that it can reach.", "known_errors": "This kind's check against measurements passed for structures, and missed for energies and levels. In r²SCAN+rVV10, 25 bond lengths of adatoms on metals, Si and Ge were off by a mean 1.3% (0.03 Å), and the commonest site was right in all 30 layers, though for I on Ni(100) the lowest structure was a rebuilt one, and not the measured overlayer. It overbound H, O, Cl and I on metals by a mean 12% of the bond to the free atom (0.41 eV in 14 cases, against a mark of 8%), and by 28% in the four with a halogen. On those 14, rev-vdW-DF2 erred by 12% and RPBE by 5%. They take the lowest calculated coverage, which can be below the measured one. In r²SCAN+rVV10, eight changes of a work function, ionisation energy or electron affinity were off by a mean 38% (0.51 eV, against a mark of 25%), and 11 of 12 measured signs were right. The largest error was 87% (2.6 eV), for O on diamond, where the search found a rebuilt layer that the real surface needn't have. Against nine measured enthalpies of reactions among main-group gases, the bare electronic energies were off by a mean 2% (0.16 eV) in r²SCAN+rVV10, 8% in RPBE, 5% in rev-vdW-DF2 and 2% in HSE06. Against four of tungsten's fluorides, which also lack spin–orbit coupling, r²SCAN+rVV10 overbound by a mean 7% (0.9 eV). Removal energies haven't been checked against measurements, and aren't etch rates. They can jump by several eV between coverages, with how well the hole heals. Of about 1,600 whose remaining atoms another calculation also reached, a fifth were over 10% lower with the rest in its lowest known form. RPBE's removal energies can be far below the others'. In one test each on Si, TiN and HfO₂, relaxing the slabs in RPBE at its own volume raised them by 1, 5 and 19% (up to 0.65 eV), which closed under a fifth of that difference. A second search, twice as hard and from another seed, ended over 0.05 eV a cell above or below the first in 3 of 78 plain overlayers, and in 33 of 76 rebuilt layers. Those 33 differed by a median 3% of the mean reaction energy (0.04 eV), and four by over 10%. On the same structures and one k-point, VASP differed from our DFT code by a mean 0.7% in both 173 reaction energies (0.01 eV) and 100 removal energies (0.03 eV).", "doubts": ["Some of these results are doubtful; see the notes after them."], "lowest_structure_in_r²SCAN+rVV10": "The added atoms lie on the surface, and break none of its back bonds.", "reaction_energies_eV (negative is downhill)": [{"reaction": "1/2 I₂(g) → I(surface)", "mean_from_the_starting_surface": {"r²SCAN+rVV10": -2.2, "RPBE": -1.23, "rev-vdW-DF2": -1.93}, "methods_on_its_sign": "they agree", "mean_from_3_to_4_in_the_cell": {"r²SCAN+rVV10": -1.99, "RPBE": -0.89, "rev-vdW-DF2": -1.72}}, {"reaction": "I(g) → I(surface)", "mean_from_the_starting_surface": {"r²SCAN+rVV10": -3.24, "RPBE": -2.22, "rev-vdW-DF2": -3.05}, "methods_on_its_sign": "they agree"}, {"reaction": "HI(g) → I(surface) + 1/2 H₂(g)", "mean_from_the_starting_surface": {"r²SCAN+rVV10": -2.15, "RPBE": -1.19, "rev-vdW-DF2": -1.92}, "methods_on_its_sign": "they agree"}], "taking_off_an_atom": {"about": "The energy to take one atom of the surface into the gas, alone or with ligands from within 5 Å. PET-MAD-S ranked up to 12 unlike atoms that have enough within that reach, mostly with only their own and the nearest others, and DFT relaxed what the easiest of those left behind. That had no further search, so each value is an upper bound on its reaction's energy in this cell. A lone atom was taken from a modified site. Bonds and moves are net changes, since a like atom can drop into the hole. Only these products were tried.", "from_this_surface": [{"leaves_as": "Pd(g)", "its_unpaired_electrons_in_r²SCAN+rVV10": 0, "energy_eV": {"r²SCAN+rVV10": 5.2, "RPBE": 3.54, "rev-vdW-DF2": 4.65}, "methods_on_the_sign": "they agree", "bonds_cut": {"Pd–Pd": 9, "Pd–I": 1}, "atoms_tried": 1, "largest_move_of_the_rest_Å": 1.29, "doubts": ["Some of these results are doubtful; see the notes after them."], "notes_on_the_results": {"doubts": ["It's magnetic in r²SCAN+rVV10 (22.4 μB over all atoms) but hardly or not at all in RPBE, so that may be r²SCAN's known excess of magnetism.", "In r²SCAN+rVV10 the program warned of: unconfirmed state.", "In RPBE the program warned of: unconfirmed state.", "In rev-vdW-DF2 the program warned of: unconfirmed state."]}}, {"leaves_as": "PdI₂(g)", "its_unpaired_electrons_in_r²SCAN+rVV10": 0, "energy_eV": {"r²SCAN+rVV10": 6.69, "RPBE": 3.61, "rev-vdW-DF2": 5.91}, "methods_on_the_sign": "they agree", "bonds_cut": {"Pd–Pd": 9, "Pd–I": 5}, "its_ligands": "It had 1 of its 2 ligands, and took 1 from other atoms.", "atoms_tried": 1, "largest_move_of_the_rest_Å": 0.13, "doubts": ["Some of these results are doubtful; see the notes after them."], "notes_on_the_results": {"doubts": ["It's magnetic in r²SCAN+rVV10 (22.7 μB over all atoms) but hardly or not at all in RPBE, so that may be r²SCAN's known excess of magnetism.", "In r²SCAN+rVV10 the program warned of: unconfirmed state.", "In RPBE the program warned of: unconfirmed state.", "In rev-vdW-DF2 the program warned of: unconfirmed state."]}}], "from_the_starting_surface": [{"leaves_as": "Pd(g)", "its_unpaired_electrons_in_r²SCAN+rVV10": 0, "energy_eV": {"r²SCAN+rVV10": 5.48, "RPBE": 3.9, "rev-vdW-DF2": 4.99}, "methods_on_the_sign": "they agree", "bonds_cut": {"Pd–Pd": 9}, "atoms_tried": 1, "largest_move_of_the_rest_Å": 0.06, "doubts": ["Some of these results are doubtful; see the notes after them."], "notes_on_the_results": {"doubts": ["It's magnetic in r²SCAN+rVV10 (23.8 μB over all atoms) but hardly or not at all in RPBE, so that may be r²SCAN's known excess of magnetism.", "In r²SCAN+rVV10 the program warned of: unconfirmed state.", "In RPBE the program warned of: unconfirmed state.", "In rev-vdW-DF2 the program warned of: unconfirmed state."]}}]}, "the_modified_layer": {"about": "All in r²SCAN+rVV10, as means over each group. For the surface's own atoms, two numbers are the values before and after the modification. Bonds are judged by distance. A back bond joins two of the starting surface's atoms, other than H and terminal groups, and counts as broken once it's 25% longer or another atom has gone into it. ICOHP (more negative for a stronger covalent bond, and not a bond energy) and the bond order ICOBI come from our DFT code's own, still provisional projection, and compare only between bonds of the same elements. Bader's charges are left out where their basins are in doubt. Löwdin's depend on the projection, and show only trends.", "added_atoms": [{"atoms": "4 I, bonded to 3 Pd, in an fcc hollow", "height_over_those_Å": 2.14, "Bader_charge_e": -0.09, "Löwdin_charge_e": -0.05, "I–Pd": {"length_Å": 2.683, "ICOHP_eV": -1.61, "ICOBI": 0.28}}], "lowest_and_highest_added_atom_over_the_starting_top_Å": [2.14, 2.14], "mean_distance_to_the_nearest_like_added_atom_Å": {"I": 4.76}, "the_surface's_atoms": [{"atoms": "12 Pd, bonded to 1 I of the added atoms", "rise_Å": 0.01, "Bader_charge_e": [-0.04, 0.02], "change_of_Löwdin_charge_e": 0.08, "size_of_the_Hirshfeld_moment_μB": [0.35, 0.34], "back_bonds_an_atom": {"before": 9.0, "kept": 9.0}, "kept_back_bonds": {"to": "Pd", "length_Å": [2.754, 2.753], "ICOHP_eV": [-0.91, -0.85], "ICOBI": [0.171, 0.147]}}], "broken_back_bonds_in_the_cell": 0, "the_cell's_net_and_summed_absolute_moments_μB": {"before": [24.22, 24.2], "after": [23.51, 23.5]}}, "levels_eV": {"work_function_before_and_after": {"r²SCAN+rVV10": [5.26, 4.87], "RPBE": [5.03, 4.57], "rev-vdW-DF2": [5.5, 4.85]}, "its_change": {"r²SCAN+rVV10": -0.39, "RPBE": -0.45, "rev-vdW-DF2": -0.65}}, "other_structures": {"others_that_r²SCAN+rVV10_relaxed_to_within_0.01_to_0.2_eV_a_cell": 0, "some_with_other_sites_or_bonds (which needn't be the next lowest)": [{"r²SCAN+rVV10_energy_above_this_one_eV_a_cell": 0.37, "added_atoms": "4 I bonded to 3 Pd. Broken bonds of the surface's own: 12. New ones: 12."}]}, "structure": {"about": "Relaxed in r²SCAN+rVV10, in Cartesian Å, and without its 36 deepest atoms.", "cell": [[9.529, 0.0, 0.0], [-4.765, 8.253, 0.0], [0.0, 0.0, 28.0]], "added": ["I 2.38 6.88 13.12", "I 4.77 2.75 13.12", "I 0.00 2.75 13.12", "I -2.38 6.88 13.12"], "others": ["Pd 8.72 1.34 10.99", "Pd 6.33 5.47 10.98", "Pd -0.76 6.88 10.98", "Pd 1.62 2.75 10.98", "Pd 1.57 5.47 10.98", "Pd 3.95 1.34 10.98", "Pd 4.00 6.88 10.98", "Pd 6.39 2.75 10.98", "Pd 1.57 0.03 10.98", "Pd 6.33 0.03 10.98", "Pd 3.95 4.16 10.98", "Pd -0.81 4.16 10.98", "Pd 0.80 1.37 8.73", "Pd -1.59 5.49 8.73", "Pd 7.93 2.75 8.73", "Pd 0.79 6.88 8.73", "Pd 5.56 1.37 8.73", "Pd 3.17 2.75 8.73", "Pd 3.18 5.49 8.73", "Pd 5.55 6.88 8.73", "Pd 7.94 0.01 8.73", "Pd 5.56 4.13 8.73", "Pd 3.18 0.01 8.73", "Pd 0.80 4.13 8.73"]}, "notes_on_the_results": {"doubts": ["It's magnetic in r²SCAN+rVV10 (23.5 μB over all atoms) but hardly or not at all in RPBE, so that may be r²SCAN's known excess of magnetism.", "In r²SCAN+rVV10 the program warned of: unconfirmed state.", "In RPBE the program warned of: unconfirmed state.", "In rev-vdW-DF2 the program warned of: unconfirmed state.", "Of the starting surface: It's magnetic in r²SCAN+rVV10 (24.2 μB over all atoms) but hardly or not at all in RPBE, so that may be r²SCAN's known excess of magnetism."]}, "run_times": ["r²SCAN+rVV10 relaxation of the starting surface in our DFT code, with other functionals' single points (60 atoms): 1,795 s on 16 vCPUs (AMD EPYC).", "r²SCAN+rVV10 relaxations of a gas in our DFT code, with other functionals' single points, 6 runs (1 to 3 atoms): 29 to 1,862 s each on 8 vCPUs (AMD EPYC, Intel Xeon).", "relaxations with the treatment undone, on the learned potential PET-MAD-S (1.6): 25 s on 32 vCPUs (AMD EPYC 9755).", "r²SCAN+rVV10 relaxations of the surfaces that products leave behind, in our DFT code, with other functionals' single points, 2 runs (59 to 63 atoms): 1,076 to 3,696 s each on 32 vCPUs (AMD EPYC, Intel Xeon 6975P-C).", "basin hopping on the learned potentials PET-MAD-XS and PET-MAD-S (1.6), 2 runs (64 atoms): 544 to 591 s each on 16 vCPUs (AMD EPYC, Intel Xeon).", "r²SCAN+rVV10 relaxations of a coverage's candidates in our DFT code, with other functionals' single points (64 atoms): 4,934 s on 32 vCPUs (AMD EPYC 9755).", "relaxations with a learned potential, and not DFT (64 atoms): 1 s on one shared H100."]}